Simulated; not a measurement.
{"material": "amorphous Si₉₁Al₉ oxynitride with 84% N", "family": "silicate glasses and oxynitrides", "design": {"base": "Si", "second": "Al", "second_percent": 9, "third": null, "third_percent": 0, "fourth": null, "fourth_percent": 0, "nitrogen": 84}, "nominal_atomic_percent": {"Al": 3.79, "N": 48.66, "O": 9.27, "Si": 38.29}, "method": "One cell of this glass, which learned potentials quenched from the melt and DFT then relaxed. One cell's values scatter about the glass's. Springs kept the hot anions from pairing. So fast a quench leaves more disorder than a real glass has, and the composition may really crystallise or unmix. VASP then calculated the cells in r²SCAN+rVV10 at one k-point, without spin. A cell counts as relaxed if no force is over 0.15 eV/Å. A learned potential proposes how the ions follow a strain or a field, and directions in which it slides are pinned. That can leave one cell's modulus a fifth too high. The moduli are Voigt's averages, an upper bound. Neighbours are counted within 1.32 times the cation's usual distance to its three nearest anions, and their means are over the cations. The mean bond length averages each kind of bond's median. The formation energy is from the elements' crystals and molecules, whose runs had their own cutoff and k-meshes, with no correction. The electrons' responses are plain r²SCAN's. The spectrum is of independent electrons on a finer mesh, with the empty bands raised by HSE06's shift. Tauc's line is fitted where α is 30,000 to 200,000 per cm, and no gap is given where it ends well below the cells' lowest transitions. The index is at 633 nm, from ε∞ in a finite field, with that spectrum's dispersion.", "check_against_measurements": {"summary": "Against measurements on dense films and bulk glasses of oxides and oxynitrides, this method's mean error, and its root-mean-square error in a change, were: density 1% low and 5% (45 cases); Young's modulus 18% low and 21% (29 cases); index 1% high and 3% (34 cases); dielectric constant κ 3% low and 37% (76 cases); Tauc gap 13% low and 23% (31 cases, and 1 with no value). Over amorphous materials of all sorts, they were 1% high and 2% for 50 bond lengths, and 1% high and 13% for 53 coordination numbers. No formation energy or thermal conductivity was compared.", "properties": {"density": {"bar": "met", "least_change_taken_as_resolved": "12%"}, "Young's modulus": {"bar": "missed, with an error in a change of 21% (23% among films), against a bar of 11% and 64% for predicting no change", "least_change_taken_as_resolved": "26%"}, "refractive index": {"bar": "missed, with an error in a change of 4.1% among films, against a bar of 3.5% and 19% for predicting no change", "least_change_taken_as_resolved": "7%"}, "dielectric constant κ": {"bar": "missed, with an error in a change of 37% (45% among films), against a bar of 15% and 90% for predicting no change", "least_change_taken_as_resolved": "45%"}, "Tauc gap": {"bar": "missed, with an error in a change of 23%, against a bar of 9% and 39% for predicting no change", "least_change_taken_as_resolved": "26%"}, "mean bond length": {"bar": "missed, with an error in a change of 2.7% among films, against a bar of 2% and 22% for predicting no change", "least_change_taken_as_resolved": "4%"}, "mean coordination number": {"bar": "missed, with an error in a change of 13% (15% among films), against a bar of 10% and 69% for predicting no change", "least_change_taken_as_resolved": "17%"}}}, "atoms_in_the_cell": {"Al": 4, "N": 50, "O": 9, "Si": 39}, "density_g_per_cm3": 2.944, "youngs_modulus_gpa": 201.659, "mean_coordination": 3.977, "mean_bond_length_angstrom": 1.741, "formation_energy_ev_per_atom": -1.305, "static_dielectric_constant": 8.393, "refractive_index": 1.968, "tauc_gap_ev": 4.456, "bulk_modulus_gpa": 135.331, "shear_modulus_gpa": 80.557, "electronic_dielectric_constant": 3.767, "hse06_gap_between_levels_at_gamma_ev": 3.86, "failures": [], "structure_from_the_learned_potential": {"cubic_cell_side_angstrom": 10.493, "positions_angstrom": {"Al": [[7.092, 0.784, 2.145], [8.092, 6.233, 3.449], [3.956, 1.303, 1.355], [6.352, 7.561, 6.067]], "N": [[0.262, 1.751, 8.736], [7.08, 6.611, 10.431], [2.37, 5.026, 0.434], [0.675, 6.588, 3.613], [1.349, 6.481, 6.021], [6.369, 2.307, 8.692], [4.959, 10.117, 8.109], [6.308, 9.296, 5.946], [7.735, 8.033, 3.907], [3.78, 4.127, 5.618], [6.245, 6.449, 2.439], [3.61, 6.707, 9.572], [9.021, 5.517, 5.125], [5.247, 3.973, 3.588], [3.923, 10.359, 5.226], [8.662, 2.719, 6.985], [3.22, 10.21, 2.232], [10.053, 3.01, 4.747], [2.394, 2.275, 0.587], [7.565, 4.25, 1.662], [5.618, 1.863, 1.861], [1.504, 7.757, 1.126], [9.942, 8.301, 5.348], [4.963, 8.321, 3.417], [7.623, 2.083, 3.457], [5.826, 7.158, 7.846], [3.026, 8.262, 7.303], [8.663, 6.859, 8.125], [4.07, 3.975, 8.475], [6.661, 1.096, 6.301], [8.813, 9.812, 7.378], [5.787, 6.162, 5.096], [0.044, 3.682, 1.71], [10.151, 4.439, 7.63], [10.194, 9.188, 2.723], [1.227, 0.019, 6.31], [2.385, 0.708, 8.775], [2.144, 3.469, 3.091], [3.383, 5.954, 3.671], [8.997, 8.533, 10.182], [9.153, 6.789, 1.984], [8.828, 0.085, 4.844], [9.555, 5.514, 10.296], [0.35, 8.551, 7.854], [8.724, 0.601, 1.166], [0.931, 0.017, 0.641], [5.235, 4.54, 0.142], [2.468, 8.533, 4.5], [6.831, 9.454, 1.589], [1.111, 6.412, 8.89]], "O": [[4.654, 0.755, 10.22], [7.201, 10.385, 9.586], [10.426, 1.374, 3.064], [6.892, 4.771, 8.526], [3.172, 9.179, 10.219], [4.358, 1.756, 6.88], [6.434, 3.769, 6.233], [8.926, 3.103, 9.923], [1.967, 2.687, 6.891]], "Si": [[1.989, 6.631, 10.359], [5.168, 0.228, 6.384], [10.2, 0.16, 1.814], [0.468, 3.046, 3.28], [3.538, 3.127, 6.988], [1.432, 1.283, 7.51], [7.007, 2.502, 7.068], [6.518, 8.267, 2.696], [9.425, 4.057, 6.046], [9.235, 8.492, 8.455], [10.33, 6.645, 5.15], [6.457, 3.094, 2.674], [2.631, 9.484, 5.926], [9.596, 2.954, 8.431], [8.004, 9.77, 0.365], [3.676, 10.316, 9.185], [7.078, 6.38, 8.718], [9.132, 4.089, 0.733], [10.316, 9.49, 6.528], [10.012, 5.755, 8.671], [1.784, 3.689, 1.306], [4.963, 6.62, 3.649], [9.052, 1.663, 4.196], [1.382, 1.3, 10.046], [2.134, 6.873, 4.451], [7.666, 10.247, 6.164], [5.436, 4.51, 5.257], [0.179, 7.544, 2.294], [1.507, 7.359, 7.518], [9.112, 9.045, 4.073], [3.729, 9.454, 3.707], [4.281, 7.606, 8.28], [3.746, 4.981, 9.866], [5.699, 3.802, 9.117], [2.207, 9.388, 1.06], [5.937, 0.72, 9.123], [8.724, 6.935, 0.371], [6.43, 5.454, 1.013], [3.464, 4.207, 3.913]]}}, "structure_relaxed_by_dft": {"cubic_cell_side_angstrom": 10.492, "positions_angstrom": {"Al": [[7.094, 0.787, 2.134], [8.079, 6.239, 3.452], [3.964, 1.303, 1.357], [6.342, 7.569, 6.064]], "N": [[0.272, 1.763, 8.737], [7.081, 6.61, 10.433], [2.362, 5.024, 0.436], [0.674, 6.584, 3.614], [1.349, 6.479, 6.021], [6.373, 2.309, 8.695], [4.955, 10.135, 8.099], [6.293, 9.307, 5.924], [7.734, 8.051, 3.899], [3.782, 4.127, 5.622], [6.248, 6.454, 2.441], [3.604, 6.691, 9.564], [9.012, 5.515, 5.122], [5.25, 3.971, 3.594], [3.917, 10.365, 5.219], [8.673, 2.706, 6.98], [3.226, 10.206, 2.229], [10.048, 3.011, 4.747], [2.409, 2.274, 0.58], [7.565, 4.244, 1.659], [5.623, 1.867, 1.855], [1.505, 7.757, 1.131], [9.943, 8.296, 5.342], [4.961, 8.324, 3.416], [7.628, 2.076, 3.443], [5.83, 7.177, 7.848], [3.025, 8.261, 7.3], [8.659, 6.857, 8.133], [4.07, 3.963, 8.479], [6.657, 1.097, 6.315], [8.806, 9.802, 7.377], [5.791, 6.162, 5.1], [0.047, 3.67, 1.708], [10.137, 4.444, 7.634], [10.204, 9.19, 2.727], [1.218, 0.025, 6.299], [2.384, 0.693, 8.768], [2.145, 3.462, 3.09], [3.384, 5.95, 3.667], [8.998, 8.534, 10.182], [9.154, 6.79, 1.988], [8.845, 0.087, 4.862], [9.555, 5.51, 10.306], [0.344, 8.543, 7.838], [8.729, 0.597, 1.169], [0.94, 0.019, 0.643], [5.234, 4.541, 0.15], [2.481, 8.52, 4.502], [6.821, 9.461, 1.578], [1.096, 6.422, 8.897]], "O": [[4.652, 0.746, 10.224], [7.195, 10.378, 9.578], [10.426, 1.367, 3.066], [6.881, 4.778, 8.528], [3.172, 9.174, 10.215], [4.355, 1.765, 6.866], [6.457, 3.773, 6.22], [8.924, 3.105, 9.92], [1.958, 2.688, 6.887]], "Si": [[1.984, 6.631, 10.357], [5.163, 0.232, 6.377], [10.204, 0.156, 1.811], [0.466, 3.04, 3.282], [3.531, 3.131, 6.987], [1.43, 1.279, 7.507], [7.015, 2.505, 7.071], [6.513, 8.281, 2.694], [9.428, 4.059, 6.046], [9.238, 8.492, 8.457], [10.328, 6.642, 5.152], [6.46, 3.095, 2.671], [2.624, 9.484, 5.921], [9.597, 2.955, 8.433], [8.004, 9.772, 0.36], [3.68, 10.309, 9.18], [7.073, 6.387, 8.722], [9.129, 4.085, 0.739], [10.304, 9.492, 6.517], [9.999, 5.754, 8.679], [1.786, 3.68, 1.305], [4.961, 6.624, 3.652], [9.047, 1.662, 4.203], [1.39, 1.297, 10.042], [2.134, 6.864, 4.446], [7.658, 10.246, 6.168], [5.437, 4.513, 5.265], [0.179, 7.541, 2.296], [1.506, 7.354, 7.52], [9.116, 9.046, 4.074], [3.725, 9.454, 3.707], [4.273, 7.59, 8.278], [3.741, 4.969, 9.872], [5.7, 3.797, 9.123], [2.213, 9.385, 1.064], [5.932, 0.721, 9.114], [8.725, 6.936, 0.378], [6.432, 5.455, 1.017], [3.467, 4.204, 3.914]]}}, "run_times": ["melt and quench on the learned potential PET-MAD-S 1.6 (with VASP's single points, to correct its pressure), 6 runs (100 to 102 atoms): 3,548 to 8,626 s each on 4 vCPUs (AMD EPYC, Intel Xeon).", "r²SCAN+rVV10 relaxation in VASP, 6 runs (100 to 102 atoms): 256 to 496 s each on 16 vCPUs (AMD EPYC).", "r²SCAN response to a field in VASP, 4 runs (100 to 102 atoms): 509 to 1,233 s each on 16 vCPUs (AMD EPYC).", "r²SCAN+rVV10 force constants in VASP, 4 runs (100 to 102 atoms): 323 to 693 s each on 16 vCPUs (AMD EPYC, Intel Xeon).", "r²SCAN+rVV10 elastic constants in VASP, 6 runs (100 to 102 atoms): 568 to 1,482 s each on 16 vCPUs (AMD EPYC).", "HSE06 levels in VASP, 4 runs (100 to 102 atoms): 83 to 260 s each on 16 vCPUs (AMD EPYC, Intel Xeon).", "r²SCAN optical spectrum in VASP, 4 runs (100 to 102 atoms): 283 to 503 s each on 16 vCPUs (AMD EPYC, Intel Xeon)."]}